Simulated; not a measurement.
{"formula": "HfTiSi2", "space_group": "P2_1/m", "property": "band gap", "method": {"name": "HSE06, without phonons or spin–orbit coupling, but for the values that name the coupling", "program": "dft", "known_error": "In our tests HSE06 closed several narrow gaps, of up to 0.3 eV, and an optical one of 0.75 eV. A zero can also be false where the real crystal has a lower symmetry."}, "values": {"band_gap_eV": 0.0, "band_gap_with_spin_orbit_eV": 0.0}, "structure": {"cell": {"a": 5.121, "b": 3.698, "c": 6.719, "beta": 90.94}, "sites": [["Hf", "2e", 0.1286, 0.25, 0.1772], ["Ti", "2e", 0.3736, 0.25, 0.6763], ["Si", "2e", 0.637, 0.25, 0.0493], ["Si", "2e", 0.8515, 0.25, 0.5365]], "relaxed_in": "r²SCAN", "starting_structure": "a calculated one from the Open Quantum Materials Database"}, "ground_state": {"method": "r²SCAN", "program": "dft", "energy_above_hull_meV_per_atom": 23, "band_gap_eV": 0.0, "band_gap_with_spin_orbit_eV": 0.0, "magnetic_order": "none"}, "notes_on_the_results": {"notes": ["The valence and conduction bands overlap, by at least 0.57 eV.", "When HSE06 is made self-consistent with spin–orbit coupling, any gap is still under 0.05 eV.", "The remaining notes are on the crystal's structure and ground state.", "Another structure of this formula, one from OQMD in space group Pmn2_1, lies 12 meV per atom below the crystal."]}, "run_times": {"this_property": ["HSE06 single point with band energies (8 atoms, 128 k-points, bands at 12 k-points): 22 s on 16 vCPUs (AMD EPYC).", "HSE06+SOC single point with band energies (8 atoms, 128 k-points, bands at 3 k-points): 3.6 min on 16 vCPUs (AMD EPYC).", "Together these used 63 vCPU-minutes."]}}